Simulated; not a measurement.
{"formula": "AgZn6Al", "space_group": "P4/mmm", "property": "relaxed structure and formation energy", "method": {"name": "r²SCAN", "program": "dft", "known_error": "On alloys and other crystals with few anions or none in our tests, it missed measured formation enthalpies by 0.05 eV per atom and volumes by 1.5% on average. Its competing phases and elements may have used any of our builds. Put on one zero, their energies agreed within 0.13 meV per atom in nine of ten, but about one magnetic run in fifty ended in another state."}, "notes": ["A learned potential took the relaxation's first steps, and DFT finished it. No distortion of lower symmetry was looked for, except any that an order of spins or orbitals brings, so the crystal may be unstable against one.", "The hull is built from a list of measured and predicted phases of these elements, in the same method. Most of those were relaxed by a learned potential and then loosely by DFT, which in a few left the potential's cell as it was.", "In our tests the cohesive energies of 22 transition metals missed by 0.4 eV per atom on average, and a compound carries its elements' errors in proportion.", "The states at the Fermi level are averaged over about 0.1 eV.", "A label such as Zn1 counts that element's sites, in the structure's order.", "The formation energy is relative to fcc Ag, hcp Zn and fcc Al.", "Our list of phases has no other structure of this formula, so none was compared."], "structure": {"cell": {"a": 5.538, "c": 3.867}, "sites": [["Ag", "1a", 0, 0, 0], ["Zn", "2f", 0, 0.5, 0], ["Zn", "4k", 0.2531, 0.2531, 0.5], ["Al", "1c", 0.5, 0.5, 0]], "relaxed_in": "r²SCAN", "before_relaxation": {"source": "a calculated one from the Alexandria database", "space_group": "P4/mmm", "cell": {"a": 5.66, "c": 3.919}, "sites": [["Ag", "1a", 0, 0, 0], ["Zn", "2f", 0, 0.5, 0], ["Zn", "4k", 0.2545, 0.2545, 0.5], ["Al", "1c", 0.5, 0.5, 0]]}}, "values": {"formation_energy_eV_per_atom": 0.022, "energy_above_hull_meV_per_atom": 45, "cohesive_energy_eV_per_atom": 1.89, "band_gap_eV": 0.0, "states_at_fermi_level_per_eV_per_atom": 0.3, "unenhanced_sommerfeld_coefficient_mJ_per_K2_per_mol_of_atoms": 0.7, "density_g_per_cm3": 7.38, "volume_Å3_per_atom": 14.83, "magnetic_order": "none", "dimensions_of_bonding": 3, "is_polar": false, "nearest_neighbours_Å": {"Zn–Al": 2.73, "Zn–Zn": 2.73, "Ag–Zn": 2.77}, "neighbours": {"Ag": "12 Zn at 2.77 Å [cuboctahedron]", "Zn1": "8 Zn at 2.75 Å, 2 Ag at 2.77 Å and 2 Al at 2.77 Å [cuboctahedron]", "Zn2": "2 Al at 2.73 Å, 8 Zn (2 at 2.73, 4 at 2.75 and 2 at 2.80 Å) and 2 Ag at 2.77 Å [cuboctahedron]", "Al": "12 Zn (8 at 2.73 and 4 at 2.77 Å) [cuboctahedron]"}, "shortest_distances_of_other_pairs_Å": {"Ag–Ag": 3.87, "Al–Al": 3.87, "Ag–Al": 3.92}, "lowest_mixture_of_other_formulas": [{"formula": "AgZn5", "space_group": "P-62m", "share_of_atoms": 0.75, "formation_energy_eV_per_atom": -0.032, "structure_is_from": "OQMD"}, {"formula": "Al", "share_of_atoms": 0.125}, {"formula": "Zn", "share_of_atoms": 0.125}], "energy_above_that_mixture_meV_per_atom": 45}, "notes_on_the_results": {"notes": ["No lower state came from starting with parallel spins."]}, "run_times": {"relaxation_and_ground_state": ["The learned potential PET-MAD, first guess at the structure, which DFT may not use (8 atoms): 10 s on 4 vCPUs (AMD EPYC).", "r²SCAN single point, 5 runs (8 atoms): from 7 s (72 k-points, spin-polarised) to 11 s (784 k-points) on 4 vCPUs (AMD EPYC), summing to 44 s.", "r²SCAN relaxation (8 atoms, 300 k-points, 6 steps): 16 s on 4 vCPUs (AMD EPYC).", "r²SCAN relaxation (8 atoms, 784 k-points, 6 steps): 9 s on 16 vCPUs (AMD EPYC).", "r²SCAN single point with band energies (8 atoms, 350 k-points, bands at 194 k-points): 14 s on 4 vCPUs (AMD EPYC).", "Together these used 8.0 vCPU-minutes."]}}